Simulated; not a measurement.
{"formula": "Cs2HgNbCl6", "space_group": "C2/m", "property": "relaxed structure and formation energy", "method": {"name": "r²SCAN+rVV10", "program": "dft"}, "notes": ["A learned potential took the relaxation's first steps, and DFT finished it. No distortion of lower symmetry was looked for, except any that an order of spins or orbitals brings, so the crystal may be unstable against one.", "The values with spin–orbit coupling rest on a further run, with no atom moved and the spins started along c. All the others leave it out.", "The hull is built from a list of measured and predicted phases of these elements, in the same method. Most of those were relaxed by a learned potential and then loosely by DFT, which in a few left the potential's cell as it was.", "In our tests the cohesive energies of 22 transition metals missed by 0.4 eV per atom on average, and a compound carries its elements' errors in proportion.", "A label such as Cs1 counts that element's sites, in the structure's order.", "Our list of phases has no other structure of this formula, so none was compared.", "Without a U, the gap in r²SCAN+rVV10 of a compound with moments on an open d shell can be several times too narrow.", "r²SCAN+rVV10 can choose the wrong magnetic order, or give one to a crystal that really has none."], "caution": "Some of these results are doubtful; see the notes after them.", "structure": {"cell": {"a": 12.533, "b": 7.063, "c": 17.725, "beta": 106}, "sites": [["Cs", "4i", 0.1337, 0, 0.4105], ["Cs", "4i", 0.2968, 0, 0.9115], ["Hg", "4i", 0.4181, 0, 0.2455], ["Nb", "2a", 0, 0, 0], ["Nb", "2d", 0, 0.5, 0.5], ["Cl", "4i", 0.1932, 0, 0.0789], ["Cl", "4i", 0.368, 0, 0.579], ["Cl", "8j", 0.0444, 0.24, 0.9162], ["Cl", "8j", 0.1099, 0.2598, 0.5837]], "relaxed_in": "r²SCAN+rVV10", "before_relaxation": {"source": "a calculated one from the Alexandria database", "space_group": "R-3m", "cell": {"a": 7.389, "c": 56.891}, "sites": [["Cs", "6c", 0, 0, 0.1412], ["Cs", "6c", 0, 0, 0.3078], ["Hg", "6c", 0, 0, 0.4155], ["Nb", "3a", 0, 0, 0], ["Nb", "3b", 0, 0, 0.5], ["Cl", "18h", 0.1558, 0.8442, 0.0248], ["Cl", "18h", 0.1559, 0.8441, 0.4751]]}}, "values": {"formation_energy_eV_per_atom": -1.737, "energy_above_hull_meV_per_atom": 114, "cohesive_energy_eV_per_atom": 3.43, "band_gap_eV": 0.33, "gap_is_direct": true, "least_direct_gap_eV": 0.33, "density_g_per_cm3": 3.4, "volume_Å3_per_atom": 37.71, "magnetic_order": "ferromagnetic", "kind_of_order_is_decided_in_this_method": false, "net_moment_μB_per_formula_unit": 1.0, "formation_energy_with_spin_orbit_eV_per_atom": -1.728, "band_gap_with_spin_orbit_eV": 0.33, "dimensions_of_bonding": 3, "is_polar": false, "nearest_neighbours_Å": {"Nb–Cl": 2.42, "Hg–Cl": 3.47, "Cs–Cl": 3.54}, "neighbours": {"Cs1 and Cs2": "9 Cl at 3.54 to 3.66 Å", "Hg": "6 Cl at 3.47 to 3.57 Å", "Nb1 and Nb2": "6 Cl at 2.42 to 2.44 Å [NbCl₆ octahedron]", "Cl1, Cl2, Cl3 and Cl4": "1 Nb at 2.42 to 2.44 Å, 1 Hg at 3.47 to 3.57 Å and 3 Cs at 3.54 to 3.66 Å"}, "lowest_mixture_of_other_formulas": [{"formula": "Cs2NbCl6", "space_group": "I4/mmm", "share_of_atoms": 0.9, "formation_energy_eV_per_atom": -2.057, "structure_is_by_analogy": true}, {"formula": "Hg", "share_of_atoms": 0.1}], "energy_above_that_mixture_meV_per_atom": 114}, "notes_on_the_results": {"notes": ["The crystal's relaxation began in space group R-3m with 20 atoms in the primitive cell, and didn't keep that symmetry.", "Through its 6 Cl, Hg shares a face with 1 Nb, and corners with 3 Nb. Through its 6 Cl, Nb1 shares corners with 6 Hg. Through its 6 Cl, Nb2 shares faces with 2 Hg. That count leaves out Cs.", "The crystal's strongest bonds, judged by their lengths, formed layers before its relaxation, and now form a three-dimensional network. A bond that joins them, Hg–Cl, has shortened from 3.98 to 3.47 Å.", "The formation energy is relative to bcc Cs, solid Hg, bcc Nb and Cl₂ molecules.", "The magnetic order is undecided, since the lowest states are too close to rank with confidence. The spins lie 7.1 Å or more apart and hardly couple, so they would be paramagnetic at all but the lowest temperatures.", "The starting structure's symmetry leaves electrons in a partly filled degenerate level, so strains that split it were tried too, and led to this state.", "The band gap is direct, at the zone-boundary point k = (1, 0, 0). Both edges of the gap belong to the majority spin. Here k is in the reciprocal axes of the conventional cell.", "Spin–orbit coupling changes the gap by at most a third, and on average narrows the direct gaps by under a third of the least one, so the bands are taken not to be inverted by it."], "on_the_method": {"known_error": "On compounds with a large volume per atom in our tests, it missed measured formation enthalpies by 0.06 eV per atom and volumes by 1.7% on average. Its competing phases and elements may have used any of our builds. Put on one zero, their energies agreed within 0.13 meV per atom in nine of ten, but about one magnetic run in fifty ended in another state."}}, "run_times": {"relaxation_and_ground_state": ["The learned potential PET-MAD, first guess at the structure, which DFT may not use (20 atoms): 13 s on 4 vCPUs (AMD EPYC).", "r²SCAN+rVV10 single point (20 atoms, 16 k-points, spin-polarised): 3.7 min on 4 vCPUs (Intel Xeon).", "r²SCAN+rVV10 single point, 8 runs (spin-polarised, light settings): from 25 s (20 atoms, 32 k-points) to 2.4 min (40 atoms, 16 k-points) on 16 vCPUs, summing to 8.7 min.", "r²SCAN+rVV10 relaxation, 2 runs (20 atoms, spin-polarised): 1.9 min (121 k-points, 2 steps) and 6.4 min (50 k-points, 9 steps) on 16 vCPUs (Intel Xeon).", "r²SCAN+rVV10 single point (20 atoms, 32 k-points, light settings): 23 s on 4 vCPUs (Intel Xeon).", "r²SCAN+rVV10 single point, 22 runs (spin-polarised): from 10 s (20 atoms, 15 k-points, light settings) to 82 s (40 atoms, 32 k-points) on 16 vCPUs, summing to 11 min.", "r²SCAN+rVV10 relaxation, 3 runs (spin-polarised): from 74 s (20 atoms, 30 k-points, 7 steps) to 4.0 min (80 atoms, 8 k-points, 6 steps) on 16 vCPUs (Intel Xeon), summing to 8.6 min.", "r²SCAN+rVV10 single point with band energies, 3 runs (20 atoms, spin-polarised): from 48 s (15 k-points, bands at 11 k-points) to 2.2 min (54 k-points, bands at 92 k-points) on 16 vCPUs (Intel Xeon), summing to 4.0 min.", "r²SCAN+rVV10+SOC single point with band energies, 2 runs (20 atoms, 15 k-points): 59 s (bands at 11 k-points) and 86 s (with a search for the band edges over many further k-points) on 16 vCPUs (Intel Xeon).", "Together these used 12 vCPU-hours."]}}